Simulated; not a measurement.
{"formula": "NbZn2Ga", "space_group": "P4/mmm", "property": "orbital make-up of the electronic states", "method": {"name": "r²SCAN, with Löwdin's projections of the states", "program": "our DFT code", "known_error": "In our tests on 61 crystals, our DFT code and VASP agreed within 0.05 eV on a centre and 1 point on a share nine times in ten, but another choice of orbitals often changes a share by 10 to 60% of itself, and typically moves a centre by 0.1 eV, or by 0.3 for an early metal's d and 0.7 for a metal's p."}, "notes": ["Our DFT code projects the states on free atoms' orbitals, made orthogonal by Löwdin's method, and our own script averages over energy, so counts and shares are approximate.", "A shell's centre is the mean energy of the middle 80% of its filled states, over all its element's atoms, and its marks are the means around their 10% and 90% points. Its count includes its share of the bonds, so a formally empty shell has one too.", "In our tests against measurement (in arXiv:1505.05245 and arXiv:2007.11150), r²SCAN put the d states of Zn and Cd 1.6 to 3.2 eV too high.", "Energies are from the Fermi level, and states are counted down to −17 eV. A shell may have gaps between its marks, so its centre is a mean and needn't be a level. Weight in a distant band can pull a mark far out, and the centre too.", "Densities of states are of both spins, and are converged to about 5%, except beside narrow peaks and in dips. Those at the Fermi level are averaged over about 0.1 eV, so beside a steep edge they take in its tail.", "The rest of the states lies in shells that aren't named, such as most elements' outer s, or in no orbital, as between the atoms. Most metals' empty p shells aren't projected on, so their neighbours' counts and shares take in part of that weight."], "structure": {"cell": {"a": 3.875, "c": 3.988}, "sites": [["Nb", "1a", 0, 0, 0], ["Zn", "2e", 0, 0.5, 0.5], ["Ga", "1c", 0.5, 0.5, 0]], "relaxed_in": "r²SCAN", "starting_structure": "a calculated one from the Open Quantum Materials Database"}, "values": {"filled_shells": {"Nb 4d": {"electrons_per_atom": 5.0, "centre_eV": -2.44, "lower_mark_eV": -6.3, "upper_mark_eV": -0.7}, "Zn 3d": {"electrons_per_atom": 9.9, "centre_eV": -7.76, "lower_mark_eV": -8.2, "upper_mark_eV": -7.3}, "Ga 4s": {"electrons_per_atom": 1.3, "centre_eV": -7.38, "lower_mark_eV": -9.8, "upper_mark_eV": -3.9}, "Ga 4p": {"electrons_per_atom": 2.7, "centre_eV": -3.93, "lower_mark_eV": -8.0, "upper_mark_eV": -1.5}}, "states_at_the_fermi_level_per_eV_per_atom": 0.2, "mean_states_per_eV_per_atom_in_ranges_from_the_fermi_level": {"−1.5 to 0 eV": 0.3, "−0.3 to 0 eV": 0.23, "0 to 0.3 eV": 0.17, "0 to 1.5 eV": 0.42}, "shares_at_the_fermi_level_percent": {"Nb 4d": 69, "Ga 4p": 17, "Zn 3d": 3, "the rest": 12}, "states_at_the_fermi_level_per_eV_per_atom_of_its_element": {"Nb 4d": 0.54, "Zn 3d": 0.01, "Ga 4s": 0.003, "Ga 4p": 0.13}}, "ground_state": {"method": "r²SCAN", "program": "our DFT code", "energy_above_hull_meV_per_atom": 0, "magnetic_order": "none"}, "notes_on_the_results": {"notes": ["Within 1.5 eV of the Fermi level the density of states, per eV and atom and averaged over about 0.1 eV, is highest (0.91) at +1.30 eV. Within 1.5 eV of the Fermi level it is lowest (0.16) at +0.25 eV."]}, "run_times": {"this_property": ["Our DFT code, r²SCAN single point with density of states (4 atoms, 9×9×9 k-mesh, 17×17×17 k-mesh for the density of states): 18 s on 4 vCPUs (AMD EPYC)."]}}